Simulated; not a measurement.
{"formula": "ZnF2", "space_group": "P4_2/mnm", "property": "the electronic and static permittivities, Born charges and optical vibrations at Γ", "method": {"name": "the dielectric response, starting from the crystal as relaxed in r²SCAN0", "program": "our DFT code", "run_in": "r²SCAN0", "as_run": ["Our DFT code calculated the response to a field and the vibrations at Γ by perturbation theory in r²SCAN0, for the relaxed crystal."], "by_quantity": ["birefringence: r²SCAN0, of the electrons alone, at long wavelengths; in size", "refractive index: r²SCAN0, of the electrons alone, at long wavelengths"], "in_general": "Perturbation theory gives the electronic permittivity and, except in most magnets, the Born charges. Where it can't take the ground state's functional, another stands in. Harmonic vibrations give the ions' part. Against measurements, r²SCAN's electronic permittivity was typically 5% off (HSE06's 2%), at worst 31% high or 66% low, and the top frequency 3%. Across 120 crystals, r²SCAN's static permittivity was typically 4% off below 20, and 21% above. Our DFT code gives the electrons' response and force constants. A repeat uses VASP. Our own scripts take slopes where runs give only forces or Berry phases, impose symmetry and sum rules, find the modes, and apply Gonze and Lee's formulas."}, "notes": ["Our DFT code calculated the response to a field and the vibrations at Γ by perturbation theory in r²SCAN0, for the relaxed crystal."], "structure": {"cell": {"a": 4.677, "c": 3.11}, "sites": [["Zn", "2a", 0, 0, 0], ["F", "4f", 0.3033, 0.3033, 0]], "relaxed_in": "r²SCAN0", "starting_structure": "a measured one from the Crystallography Open Database"}, "values": {"electronic_permittivity": 2.24, "static_permittivity": 7.1, "refractive_index": 1.496, "birefringence": 0.029, "lowest_optical_vibration_at_Γ_in_cm⁻¹": 66, "highest_vibration_at_Γ_without_the_longitudinal_shift_in_cm⁻¹": 538, "highest_vibration_at_Γ_with_the_longitudinal_shift_in_cm⁻¹": 538}, "notes_on_the_results": {"notes": ["Electronic permittivity ε∞, with the ions held: 2.21 in the plane of a and b and 2.30 along c, with a mean of 2.24. Well below the gap and above the vibrations, the mean gives a refractive index of 1.496, and the birefringence is 0.029, with the higher index for a field along c.", "Born charges in e, as means over directions: Zn +2.28, F −1.14 (principal values −1.50, −1.20 and −0.73).", "Static permittivity, with the ions free and the cell held: 7.57 in the plane of a and b and 6.03 along c, with a mean of 7.06. Of the 4.82 that the ions add to the mean, 2.69 comes from the vibration at 176 cm⁻¹ (kinetic energy 72% F and 28% Zn), 1.25 from that at 305 cm⁻¹ (63% F and 37% Zn) and 0.78 from that at 398 cm⁻¹ (88% F and 12% Zn). The polar vibrations' mean frequency, weighted by what each adds and taken over inverse squares, is 212 cm⁻¹.", "Optical vibrations at Γ, without the longitudinal shift, in cm⁻¹: 66, 124, 176* (×2), 253* (×2), 257 (×2), 264, 305*, 358, 369, 398* (×2), 538. Those marked * are infrared-active. The lowest one's kinetic energy is 100% F, and the highest one's 100% F. With the field that a long polar wave brings, the polar vibrations reach 521 cm⁻¹ at most, so the highest frequency is still the 538 of one that isn't polar."]}, "run_times": {"this_calculation": ["Our DFT code, r²SCAN0 DFPT Γ-point phonons with their ground state (6 atoms, 128 k-points): 86 s on 16 vCPUs (AMD EPYC).", "Our DFT code, r²SCAN0 single point (6 atoms, 45 k-points): 3 s on 16 vCPUs (Intel Xeon).", "Our DFT code, r²SCAN0 DFPT permittivity and Born charges with their ground state (6 atoms, 45 k-points): 1.7 min on 16 vCPUs (Intel Xeon).", "Together these used 51 vCPU-minutes."]}}